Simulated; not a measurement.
{"formula": "Hf2Ni2Ag", "space_group": "P4/mbm", "property": "plasma frequency and Fermi velocity", "method": {"name": "r²SCAN", "program": "The DFT code and BoltzTraP2 26.3.1", "known_error": "In our tests on 28 metals, its plasma frequencies missed the measured ones by 13% in the median and were mostly too high, most of all in the magnets Fe and FeSn, at 1.7 and 2.6 times the measured."}, "notes": ["BoltzTraP2 interpolated the bands from 140 irreducible k-points. The sums over the Fermi surface are at 300 K, without spin–orbit coupling. The plasma frequency is Drude's, unscreened. All electrons are taken to have one mean free path λ, which isn't calculated. Correlations that make electrons heavier are left out."], "values": {"plasma_frequency_eV": 3.82, "rms_fermi_velocity_1e5_m_per_s": 3.8, "resistivity_times_mean_free_path_1e-16_ohm_m2": 13.6, "lowest_plasma_frequency_eV": 3.29, "highest_plasma_frequency_eV": 4.7, "resistivity_times_mean_free_path_along_best_axis_1e-16_ohm_m2": 9.85, "resistivity_times_mean_free_path_along_worst_axis_1e-16_ohm_m2": 16.9}, "structure": {"cell": {"a": 7.067, "c": 3.213}, "sites": [["Hf", "4g", 0.1689, 0.6689, 0], ["Ni", "4h", 0.3741, 0.8741, 0.5], ["Ag", "2b", 0, 0, 0.5]], "relaxed_in": "r²SCAN", "starting_structure": "a calculated one from the Alexandria database"}, "ground_state": {"method": "r²SCAN", "program": "dft", "energy_above_hull_meV_per_atom": 30, "magnetic_order": "none"}, "notes_on_the_results": {"notes": ["The plasma frequency is 3.29 eV in the ab plane and 4.70 along c, with a root mean square of 3.82. On their own k-mesh, these sums have 0.62 states per eV and atom at the Fermi level.", "The resistivity times λ is 16.9 × 10⁻¹⁶ Ω m² in the ab plane and 9.85 along c, with a harmonic mean of 13.6."]}, "run_times": {"this_property": ["r²SCAN single point with band energies (10 atoms, 256 k-points, bands at 60 k-points): 21 s on 4 vCPUs (AMD EPYC).", "r²SCAN single point with band energies, 2 runs (10 atoms, 256 k-points): 9 s (bands at 140 k-points) and 21 s (bands at 320 k-points) on 16 vCPUs (AMD EPYC).", "BoltzTraP2, band interpolation and Boltzmann transport, 2 runs (10 atoms, 8 bands): 4 s (140 irreducible k-points) and 7 s (60 irreducible k-points) on 4 vCPUs (Intel Xeon).", "Together these used 10 vCPU-minutes."]}}